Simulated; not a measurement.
{"formula": "LaBi3Se6", "space_group": "P2_1/m", "property": "point defect", "of": {"defect": "Sn on Bi's site", "site": ["Bi", "2e", 0.5978, 0.25, 0.1505]}, "method": {"name": "r²SCAN+rVV10 supercell at one k-point, searched from several starting structures in PBEsol, corrected for its size, and set against HSE06's band edges", "program": "VASP 6.6.1, with our DFT code for the band edges and the permittivity, and pydefect 0.10.1 for the correction"}, "notes": ["The remaining notes are on the crystal's structure and ground state.", "Without spin–orbit coupling, the gap in r²SCAN+rVV10 of a compound of Pb, Bi or Po can be far wider than the real one, as it is in PbTe and Bi₂Te₃.", "With spin–orbit coupling a gap in r²SCAN+rVV10 is usually too narrow, so it needn't be nearer the real one than the gap without."], "caution": "Some of these results are doubtful; see the notes after them.", "structure": {"cell": {"a": 12.213, "b": 4.164, "c": 12.117, "beta": 108.36}, "sites": [["La", "2e", 0.1918, 0.25, 0.0419], ["Bi", "2e", 0.3385, 0.25, 0.4434], ["Bi", "2e", 0.5978, 0.25, 0.1505], ["Bi", "2e", 0.9711, 0.25, 0.6905], ["Se", "2e", 0.1193, 0.25, 0.4758], ["Se", "2e", 0.2439, 0.25, 0.8015], ["Se", "2e", 0.5723, 0.25, 0.3958], ["Se", "2e", 0.6065, 0.25, 0.9229], ["Se", "2e", 0.7701, 0.25, 0.7508], ["Se", "2e", 0.9669, 0.25, 0.1111]], "relaxed_in": "r²SCAN+rVV10", "starting_structure": "a calculated one from the Alexandria database"}, "values": {"host_band_gap_eV": 1.57, "stable_charges": [1, 0, -1], "transition_levels": [{"charges": "+1/0", "above_valence_band_eV": 0.59, "below_conduction_band_eV": 0.98}, {"charges": "0/-1", "above_valence_band_eV": 0.64, "below_conduction_band_eV": 0.94}], "formation_energy_with_fermi_level_at_valence_band_top_eV": {"+1": -0.06, "0": 0.53, "-1": 1.17}, "formation_energy_with_fermi_level_in_mid_gap_eV": 0.38, "growth_for_these_energies": {"favours_the_defect": "most", "chemical_potentials_from_elements_at_0_K_eV": {"Sn": -0.36, "Bi": -0.2}, "in_equilibrium_with": ["solid Bi₂Se₃ from the Materials Project", "solid La₂Se₃ (structure by analogy)", "solid SnSe from the Materials Project", "solid La₂SnSe₅ (structure by analogy)"]}, "unpaired_electrons": {"+1": 0, "0": 1, "-1": 0}, "capture_of_a_carrier": {"charge_before": 0, "captures": "electron", "zero_phonon_line_eV": 0.94, "relaxation_energy_eV": 0.24, "mean_phonon_energy_meV": 18, "huang_rhys_factor": 13.8, "classical_barrier_to_nonradiative_capture_eV": 0.49, "emission_peak_if_radiative_eV": 0.69, "emission_width_at_300_K_eV": 0.27}}, "ground_state": {"method": "r²SCAN+rVV10", "program": "our DFT code", "energy_above_hull_meV_per_atom": 3, "magnetic_order": "none"}, "notes_on_the_results": {"notes": ["Charges from +1 to −1 were calculated, in a supercell of 60 atoms whose images lie 12.1 Å apart. There, at one mean-value k-point, away from Γ, VASP relaxed eleven defect structures with PBEsol, and then, with r²SCAN+rVV10, the best at each charge that the defect held. A relaxation stops, often at its first step in the second functional, once it is predicted to gain under 4 meV more in the first or 8 meV in the second, and that gain is counted. One that runs out of steps may have up to 50 meV left. The size correction (after Kumagai and Oba) uses a static permittivity of 24 to 43 by axis. Of three sites it is on the one that is lowest at a charge of −1, by 0.04 and 0.07 eV in PBEsol. Its other charges were started only there, and on another site its levels may differ.", "Aligned by the mean electrostatic potential, HSE06's valence-band top lies 0.18 eV below r²SCAN+rVV10's, and its conduction-band bottom 0.10 eV above r²SCAN+rVV10's, whose gap is 1.29 eV with the supercell's settings. These values leave out spin–orbit coupling, which narrows the ground state's gap by 0.72 eV. Unless it is said below, a deep level stays put while those edges move, so its depth changes by that edge's shift.", "At a charge of −1, it has 6 Se at 2.79 to 3.18 Å, where Bi had 6 Se at 2.78 to 3.15 Å. At a charge of 0, with one unpaired electron, it has 6 Se at 2.71 to 3.14 Å, where Bi had 6 Se at 2.78 to 3.15 Å. At a charge of +1, it has 6 Se at 2.65 to 2.94 Å, where Bi had 6 Se at 2.78 to 3.15 Å.", "These energies put the crystal 3 meV per atom above its competing phases of other formulas, which is within the functional's error, so it is taken as level with them, which narrows the chemical potentials' range or fixes them.", "At a charge of 0 the defect can capture an electron from the conduction-band bottom, which frees 0.94 eV. The atoms then move, by 2.7 amu^½ Å in mass-weighted distance, and give 0.24 eV to phonons, so the emission peaks at 0.69 eV. Of that relaxation, 0.09 eV is the correction for the cell's size, mostly for the ions' polarisation beyond it. The motion and its forces are only those within the cell. By the forces that set off that motion, the phonons' mean energy is 18 meV, and so the Huang–Rhys factor is 14. That makes the band 0.16 eV wide at half its height in the cold, and 0.27 eV at 300 K. The two states' parabolas cross 0.49 eV up, which is the classical barrier to capture without light. Any error in HSE06's gap passes into these energies. Stiff modes rule the phonons' mean energy, so the Huang–Rhys factor is a lower bound. In our tests in GaN, this method's emission peaks were 0.15 to 0.9 eV too low.", "With the Fermi level less than 0.06 eV above the valence-band top, or less than 0.40 eV below the conduction-band bottom, its energy is below zero, so it would form until it had pushed the Fermi level back.", "The charge 0 is stable by only 0.02 eV, which is within this method's error, so it may not be stable at all. Only the nearest neighbours are listed, so longer bonds may be left out.", "The remaining notes are on the crystal's structure and ground state.", "The ground state's band edges weren't searched for again with spin–orbit coupling, so its gap with that may be too wide."], "on_the_method": {"known_error": "Twenty donors' levels were 0.15 eV from measured ones on average, but the seven deeper than 0.1 eV were 0.4 off and the worst 1.4; formation energies were 0.5 eV off for Schottky and Frenkel pairs, nearly all in halides, and a like calculation of neutral oxygen vacancies was 0.8 eV off."}}, "run_times": {"this_property": ["Our DFT code, r²SCAN single point (20 atoms, 18 k-points): 16 s on 4 vCPUs (AMD EPYC).", "Our DFT code, r²SCAN single point (20 atoms, 81 k-points): 19 s on 16 vCPUs (Intel Xeon).", "Our DFT code, r²SCAN single point with band energies, 2 runs (20 atoms, 18 k-points): 16 s (bands at 34 k-points) and 33 s (bands at 67 k-points) on 16 vCPUs (AMD EPYC).", "Our DFT code, r²SCAN single point with band energies, 2 runs (20 atoms): 26 s (18 k-points, bands at 11 k-points) and 33 s (36 k-points, bands at 4 k-points) on 4 vCPUs (AMD EPYC).", "Our DFT code, HSE06 single point with band energies (20 atoms, 36 k-points, bands at 4 k-points): 94 min on 32 vCPUs (AMD EPYC).", "Our DFT code, r²SCAN DFPT Γ-point phonons, permittivity and Born charges with their ground state (20 atoms, 48 k-points, further k-points of its own for the field's response): 6.4 min on 16 vCPUs (AMD EPYC).", "pydefect, finite-size charge corrections, 12 runs: 2 to 3 s each on 4 vCPUs (AMD EPYC), summing to 27 s.", "Its runs, timed or not, include those on the perfect crystal, and any on an element, but not those behind its hull of competing phases."]}}